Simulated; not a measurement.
{"material": "ZrO2 with Al on 6.25% of the cation sites, Ga on 6.25% of the cation sites and compensating vacancies on 3.12% of the O sites, stress-free", "wanted": "its permittivity, stiffness and piezoelectric constants", "series": ["ZrO2 with 2 X on cation sites, 2 Ga on cation sites and 2 anion vacancies, in a cell of 32 formula units, stress-free: the element X changes", "ZrO2 with 2 Al on cation sites, 2 X on cation sites and 2 anion vacancies, in a cell of 32 formula units, stress-free: the element X changes", "Fluorite oxides with 2 Al on cation sites, 2 Ga on cation sites and 2 anion vacancies, in a cell of 32 formula units, stress-free: the host changes", "ZrO2 with n Al on cation sites, n Ga on cation sites and n anion vacancies, in a cell of 32 formula units, stress-free: the number n changes"], "method": "Plane-wave PAW DFT in our DFT code, at 0 K, in a neutral periodic cell of 32 formula units, Zr28Al2Ga2O62, with a smooth cutoff centred at 570 eV (510 in HSE06). Structures were searched with the learned potential PET-MAD, and relaxed on the forces of r²SCAN+rVV10. The cations are in one fixed quasi-random arrangement. Vacancies and guest anions are on the lowest sites that a search of each stress-free phase found. The search for the tetragonal phase leans against forms in which Hf and Zr lose their eighth bond, so such a form can lie lower. The cell's edges are relaxed and its angles held, but for the monoclinic one. Values in r²SCAN, PBEsol, LDA and HSE06 are each relaxed again in that functional, on its own lattice. Gaps are between the last filled and the first empty level on four k-points that include Γ, after a search for lower electronic states. Optical permittivities and Born charges are by perturbation theory, on k-points that our DFT code refines. The ions' harmonic response, the stiffness and the Berry phases are by finite differences on the k-point (¼, ¼, ¼), and in HSE06 on those four points.", "definitions": "Permittivities are relative and at fixed strain, stiffnesses are at fixed field, and piezoelectric constants are the proper ones. All are those of one domain, with no part from moving walls, hopping defects or a change of phase. Axes 1, 2 and 3 are x, y and z, which lie along or near each cell's a, b and c. In the polar phase a is the long axis, and c points along the polarisation as counted from the fluorite structure. The tetragonal phase has a cell like the fluorite's, and its fourfold axis is that of its largest shift, which is usually a. d33f is along c, with the plane across it clamped. A mean is a third of the trace. The effective polar frequency is that at which one vibration with all the Born charges' strength would give the ions' part of the permittivity. The shifts are means along axis 3, for a field or a strain along it, and linearity is tested only there. Coordinations are Hoppe's effective ones.", "known_errors": ["Mean errors of r²SCAN+rVV10 against measurements at room temperature, with marks that were set beforehand: monoclinic and polar fluorites' static permittivity, 17% on 4 values (mark 25%); bulk yttria-stabilised zirconia's static permittivity, 21% on 4 values (mark 20%) and 44% on 1 change with doping, which misses; doped tetragonal and cubic films' static permittivity, 41% on 6 values (mark 25%), which misses; yttria-stabilised zirconia's optical permittivity, 9% on 1 value (mark 10%).", "For HfO2 and its alloys alone, the sizes were off by these amounts: static permittivity −31 to +145% (8 values).", "For ZrO2 and its alloys alone, the sizes were off by these amounts: static permittivity −11 to +27% (6 values); optical permittivity +9% (1 value).", "Laboratories differ by up to about half on these permittivities. Stiffnesses, piezoelectric constants, strained films and uncompensated vacancies weren't checked against measurements.", "Against denser k-meshes, in one or two doped cells, the semilocal permittivities, stiffnesses and e33 moved by 0.2% at most, and the shears' e by under 2%, but the one k-point splits tetragonal HfO2's two equal principal values by up to 6%.", "In 16 polar cells VASP, along our DFT code's patterns of shifts, differed on average by 2.9% in the ions' part of ε33, 3.7% in e33 and 0.6% in C33.", "In 3 doped hafnias, the standard deviation between two or three quasi-random arrangements was 0 to 2% in the monoclinic phase's mean static permittivity, 1 to 5% in the polar one's, 18 to 39% in the tetragonal one's and 7 to 43% in e33.", "In 5 doped zirconias, the standard deviation between two or three quasi-random arrangements was 0 to 1% in the monoclinic phase's mean static permittivity, 1 to 10% in the polar one's, 2 to 7% in the tetragonal one's and 3 to 32% in e33."], "doubts": ["Some of these results are doubtful; see the notes after them."], "phases": {"polar orthorhombic (Pca2₁)": {"mean_static_permittivity": {"r²SCAN+rVV10": 27.7, "r²SCAN": 27.7, "PBEsol": 29.4, "LDA": 31.7, "HSE06": 26.8}, "static_permittivity_11_22_33": {"r²SCAN+rVV10": [20.5, 28.0, 34.5], "r²SCAN": [20.8, 28.9, 33.5], "PBEsol": [21.7, 30.2, 36.4], "LDA": [21.0, 29.2, 44.9], "HSE06": [20.3, 28.2, 31.9]}, "mean_optical_permittivity": {"r²SCAN+rVV10": 4.82, "r²SCAN": 4.79, "PBEsol": 5.26, "LDA": 5.24, "HSE06": 4.48}, "e33_C_per_m2": {"r²SCAN+rVV10": -1.23, "r²SCAN": -1.12, "PBEsol": -1.26, "LDA": -1.62, "HSE06": -1.15}, "e31_C_per_m2": {"r²SCAN+rVV10": -0.67, "r²SCAN": -0.99, "PBEsol": -0.5, "LDA": 0.95, "HSE06": -1.19}, "e32_C_per_m2": {"r²SCAN+rVV10": -1.45, "r²SCAN": -1.39, "PBEsol": -1.43, "LDA": -1.23, "HSE06": -1.4}, "e15_C_per_m2": {"r²SCAN+rVV10": -0.1, "r²SCAN": -0.15, "PBEsol": -0.09, "LDA": 0.01, "HSE06": -0.18}, "e24_C_per_m2": {"r²SCAN+rVV10": 0.79, "r²SCAN": 0.74, "PBEsol": 0.92, "LDA": 1.06, "HSE06": 0.67}, "d33_pm_per_V": {"r²SCAN+rVV10": -2.0, "r²SCAN": -1.6, "PBEsol": -2.4, "LDA": -6.0, "HSE06": -1.8}, "d31_pm_per_V": {"r²SCAN+rVV10": 1.0, "r²SCAN": -1.2, "PBEsol": 2.3, "LDA": 14.4, "HSE06": -2.4}, "d32_pm_per_V": {"r²SCAN+rVV10": -3.7, "r²SCAN": -3.1, "PBEsol": -4.0, "LDA": -5.6, "HSE06": -2.7}, "d15_pm_per_V": {"r²SCAN+rVV10": -1.6, "r²SCAN": -3.1, "PBEsol": -1.7, "LDA": 1.7, "HSE06": -4.1}, "d24_pm_per_V": {"r²SCAN+rVV10": 13.7, "r²SCAN": 12.8, "PBEsol": 17.8, "LDA": 25.9, "HSE06": 11.2}, "d33f_pm_per_V": {"r²SCAN+rVV10": -3.25, "r²SCAN": -3.09, "PBEsol": -3.49, "LDA": -4.23, "HSE06": -3.22}, "C11_C22_C33_GPa": {"r²SCAN+rVV10": [296, 366, 365], "r²SCAN": [278, 360, 359], "PBEsol": [284, 350, 349], "LDA": [306, 375, 371], "HSE06": [270, 368, 365]}, "C23_C13_C12_GPa": {"r²SCAN+rVV10": [128, 93, 119], "r²SCAN": [126, 84, 111], "PBEsol": [125, 92, 118], "LDA": [135, 112, 131], "HSE06": [126, 77, 108]}, "C44_C55_C66_GPa": {"r²SCAN+rVV10": [66, 49, 64], "r²SCAN": [64, 44, 63], "PBEsol": [59, 44, 62], "LDA": [60, 46, 60], "HSE06": [66, 41, 64]}, "Hill_bulk_and_shear_moduli_GPa": {"r²SCAN+rVV10": [187, 76], "r²SCAN": [178, 73], "PBEsol": [181, 70], "LDA": [196, 70], "HSE06": [176, 74]}, "gap_eV": {"r²SCAN+rVV10": 4.32, "r²SCAN": 4.34, "PBEsol": 3.8, "LDA": 3.8, "HSE06": 5.49}, "lattice_constants_A": {"r²SCAN+rVV10": [5.261, 5.035, 5.068], "r²SCAN": [5.282, 5.045, 5.081], "PBEsol": [5.247, 5.028, 5.059], "LDA": [5.191, 4.993, 5.02], "HSE06": [5.269, 5.03, 5.068]}, "what_explains_them_in_r²SCAN+rVV10": {"volume_per_cation_site_A3": 33.56, "density_g_per_cm3": 5.783, "by_element": {"Al": {"coordination": 4.9, "bond_A": 1.885, "bader_charge_e": 2.59, "mean_born_charge_e": 3.33, "shift_against_O_pm_per_MV_per_cm": 0.83, "shift_against_O_pm_per_percent_of_strain": -1.03}, "Zr": {"coordination": 6.3, "bond_A": 2.127, "bader_charge_e": 2.68, "mean_born_charge_e": 5.27, "shift_against_O_pm_per_MV_per_cm": 1.37, "shift_against_O_pm_per_percent_of_strain": -0.9}, "Ga": {"coordination": 5.3, "bond_A": 1.963, "bader_charge_e": 2.0, "mean_born_charge_e": 3.43, "shift_against_O_pm_per_MV_per_cm": 1.33, "shift_against_O_pm_per_percent_of_strain": -0.22}, "O": {"coordination": 3.1, "bond_A": 2.096, "bader_charge_e": -1.36, "mean_born_charge_e": -2.6}}, "largest_shear_stress_that_the_held_shape_leaves_GPa": 1.6, "anions'_mean_polar_shift_A": 0.173, "vacancies'_and_guest_anions'_sites": [{"what": "anion vacancy", "bonded_sites": ["Ga", "Zr", "Zr"], "nearest_dopant_A": 2.1, "nearest_vacancy_A": 2.8}, {"what": "anion vacancy", "bonded_sites": ["Ga", "Zr", "Zr"], "nearest_dopant_A": 2.2, "nearest_vacancy_A": 2.8}], "effective_polar_frequency_per_cm": 278, "ions'_part_of_the_permittivity_33": {"linear": 29.6, "between fields of ±1 MV/cm": 30.0}, "with_the_ions_clamped": {"e33_C_per_m2": 0.41, "C33_GPa": 430}, "ions'_part_of_e33_C_per_m2": {"linear": -1.64, "between strains of ±0.5%": -1.65}}}, "tetragonal (P4₂/nmc)": {"mean_static_permittivity": {"r²SCAN+rVV10": 29.0, "r²SCAN": 29.9, "PBEsol": 30.7, "LDA": 28.6, "HSE06": 29.1}, "static_permittivity's_principal_values": {"r²SCAN+rVV10": [20.7, 30.0, 36.1], "r²SCAN": [20.8, 32.4, 36.6], "PBEsol": [22.0, 32.5, 37.7], "LDA": [21.4, 29.0, 35.3], "HSE06": [20.4, 32.0, 34.9]}, "mean_optical_permittivity": {"r²SCAN+rVV10": 4.87, "r²SCAN": 4.84, "PBEsol": 5.31, "LDA": 5.29, "HSE06": 4.52}, "Hill_bulk_and_shear_moduli_GPa": {"r²SCAN+rVV10": [199, 77]}, "gap_eV": {"r²SCAN+rVV10": 4.19, "r²SCAN": 4.22, "PBEsol": 3.66, "LDA": 3.66, "HSE06": 5.41}, "lattice_constants_A": {"r²SCAN+rVV10": [5.175, 5.051, 5.075], "r²SCAN": [5.196, 5.062, 5.085], "PBEsol": [5.16, 5.042, 5.067], "LDA": [5.107, 5.005, 5.029], "HSE06": [5.18, 5.047, 5.07]}, "share_of_Hf_and_Zr_with_eight_bonds_of_those_that_vacancies_allow": {"r²SCAN+rVV10": 0.62, "r²SCAN": 0.62, "PBEsol": 0.62, "LDA": 0.67, "HSE06": 0.62}, "what_explains_them_in_r²SCAN+rVV10": {"volume_per_cation_site_A3": 33.16, "density_g_per_cm3": 5.852, "by_element": {"Al": {"coordination": 4.8, "bond_A": 1.86, "bader_charge_e": 2.59, "mean_born_charge_e": 3.21, "shift_against_O_pm_per_MV_per_cm": 0.67}, "Zr": {"coordination": 6.6, "bond_A": 2.144, "bader_charge_e": 2.69, "mean_born_charge_e": 5.29, "shift_against_O_pm_per_MV_per_cm": 1.19}, "Ga": {"coordination": 4.5, "bond_A": 1.907, "bader_charge_e": 2.0, "mean_born_charge_e": 3.36, "shift_against_O_pm_per_MV_per_cm": 1.32}, "O": {"coordination": 3.2, "bond_A": 2.103, "bader_charge_e": -1.36, "mean_born_charge_e": -2.6}}, "largest_shear_stress_that_the_held_shape_leaves_GPa": 0.9, "anions'_mean_tetragonal_shift_along_a_b_c_A": [0.28, 0.02, 0.05], "vacancies'_and_guest_anions'_sites": [{"what": "anion vacancy", "bonded_sites": ["Al", "Ga", "Zr", "Zr"], "nearest_dopant_A": 2.1, "nearest_vacancy_A": 6.3}, {"what": "anion vacancy", "bonded_sites": ["Zr", "Zr", "Zr", "Zr"], "nearest_dopant_A": 4.1, "nearest_vacancy_A": 6.3}], "effective_polar_frequency_per_cm": 270, "ions'_part_of_the_permittivity_33": {"linear": 28.2, "between fields of ±1 MV/cm": 28.4}}}, "monoclinic (P2₁/c)": {"mean_static_permittivity": {"r²SCAN+rVV10": 18.8, "r²SCAN": 19.2, "PBEsol": 19.6, "LDA": 18.5, "HSE06": 18.9}, "static_permittivity's_principal_values": {"r²SCAN+rVV10": [16.4, 19.2, 20.8], "r²SCAN": [16.9, 19.6, 21.2], "PBEsol": [17.1, 20.0, 21.7], "LDA": [16.2, 18.9, 20.5], "HSE06": [16.8, 19.3, 20.6]}, "mean_optical_permittivity": {"r²SCAN+rVV10": 4.69, "r²SCAN": 4.66, "PBEsol": 5.09, "LDA": 5.08, "HSE06": 4.35}, "Hill_bulk_and_shear_moduli_GPa": {"r²SCAN+rVV10": [198, 86]}, "gap_eV": {"r²SCAN+rVV10": 4.14, "r²SCAN": 4.16, "PBEsol": 3.61, "LDA": 3.6, "HSE06": 5.32}, "lattice_constants_A": {"r²SCAN+rVV10": [5.3, 5.108, 5.158], "r²SCAN": [5.317, 5.123, 5.166], "PBEsol": [5.289, 5.102, 5.154], "LDA": [5.242, 5.061, 5.118], "HSE06": [5.303, 5.117, 5.148]}, "what_explains_them_in_r²SCAN+rVV10": {"angles_deg": [90.0, 90.0, 99.1], "volume_per_cation_site_A3": 34.47, "density_g_per_cm3": 5.63, "by_element": {"Al": {"coordination": 5.1, "bond_A": 1.907, "bader_charge_e": 2.59, "mean_born_charge_e": 3.42, "shift_against_O_pm_per_MV_per_cm": 0.7}, "Zr": {"coordination": 6.5, "bond_A": 2.128, "bader_charge_e": 2.67, "mean_born_charge_e": 5.19, "shift_against_O_pm_per_MV_per_cm": 0.55}, "Ga": {"coordination": 4.9, "bond_A": 1.949, "bader_charge_e": 2.0, "mean_born_charge_e": 3.46, "shift_against_O_pm_per_MV_per_cm": 0.57}, "O": {"coordination": 3.2, "bond_A": 2.101, "bader_charge_e": -1.36, "mean_born_charge_e": -2.57}}, "largest_shear_stress_that_the_held_shape_leaves_GPa": 1.7, "vacancies'_and_guest_anions'_sites": [{"what": "anion vacancy", "bonded_sites": ["Al", "Zr", "Zr"], "nearest_dopant_A": 2.1, "nearest_vacancy_A": 5.6}, {"what": "anion vacancy", "bonded_sites": ["Ga", "Zr", "Zr"], "nearest_dopant_A": 2.0, "nearest_vacancy_A": 5.6}], "effective_polar_frequency_per_cm": 348, "ions'_part_of_the_permittivity_33": {"linear": 14.5, "between fields of ±1 MV/cm": 14.5}}}}, "changes": {"from": "ZrO2, stress-free", "the polar phase's mean static permittivity": {"r²SCAN+rVV10": 2.7, "r²SCAN": 1.9, "PBEsol": 3.0, "LDA": 7.2, "HSE06": 2.0, "methods_agree_on_the_sign": "yes"}, "the polar phase's e33, in C/m²": {"r²SCAN+rVV10": 0.43, "r²SCAN": 0.36, "PBEsol": 0.3, "LDA": 0.16, "HSE06": 0.26, "methods_agree_on_the_sign": "yes"}, "the polar phase's d33 with its plane clamped, in pm/V": {"r²SCAN+rVV10": 1.18, "r²SCAN": 0.81, "PBEsol": 0.8, "LDA": 0.53, "HSE06": 0.34, "methods_agree_on_the_sign": "yes"}, "the tetragonal phase's mean static permittivity": {"r²SCAN+rVV10": -19.7, "r²SCAN": -26.9, "PBEsol": -20.8, "LDA": -11.6, "HSE06": -23.2, "methods_agree_on_the_sign": "yes"}, "the monoclinic phase's mean static permittivity": {"r²SCAN+rVV10": -1.0, "r²SCAN": -0.9, "PBEsol": -1.0, "LDA": -1.0, "HSE06": -0.3, "methods_agree_on_the_sign": "yes"}}, "r²SCAN+rVV10_structure_of_the_polar_phase": {"cell_A": [[10.522, 0.0, 0.0], [0.0, 10.069, 0.0], [0.0, 0.0, 10.136]], "fractional_positions": {"Al": "0.0020 0.9995 0.9952; 0.4652 0.5039 0.4848", "Zr": "0.9847 0.9921 0.5053; 0.0123 0.7629 0.7605; 0.0217 0.7670 0.2494; 0.9822 0.4900 0.0028; 0.9948 0.5026 0.4979; 0.0005 0.2441 0.7571; 0.0109 0.2506 0.2556; 0.7569 0.9839 0.7631; 0.7693 0.9740 0.2370; 0.7270 0.7263 0.9725; 0.7385 0.7507 0.4971; 0.7620 0.4886 0.2579; 0.7332 0.2630 0.0052; 0.7458 0.2760 0.5295; 0.4953 0.9786 0.9749; 0.4931 0.9980 0.4990; 0.5057 0.7242 0.7208; 0.5188 0.7555 0.2460; 0.4763 0.4810 0.0120; 0.5089 0.2656 0.7458; 0.2645 0.9970 0.7513; 0.2816 0.0032 0.2418; 0.2391 0.7574 0.0024; 0.2378 0.7680 0.5036; 0.2621 0.4947 0.7512; 0.2559 0.4945 0.2531; 0.2285 0.2533 0.0045; 0.2378 0.2609 0.5020", "Ga": "0.7898 0.4988 0.7421; 0.4977 0.2938 0.2779", "O": "0.8534 0.8506 0.8741; 0.8857 0.8631 0.6277; 0.8728 0.8487 0.3744; 0.9165 0.9068 0.1220; 0.9244 0.5996 0.8334; 0.8248 0.5932 0.5751; 0.9341 0.5927 0.3207; 0.8148 0.5855 0.0802; 0.8510 0.3634 0.8733; 0.9055 0.3693 0.6269; 0.8585 0.3578 0.3803; 0.8855 0.3494 0.1269; 0.9126 0.1010 0.8787; 0.8364 0.1164 0.6259; 0.9073 0.1016 0.3471; 0.7140 0.1419 0.1632; 0.5999 0.8572 0.8536; 0.6390 0.8855 0.6144; 0.6217 0.9028 0.3633; 0.6522 0.8802 0.1012; 0.6727 0.6240 0.8108; 0.5711 0.6359 0.5542; 0.6859 0.6613 0.3177; 0.5662 0.6452 0.0748; 0.5893 0.3551 0.9058; 0.6669 0.3774 0.6723; 0.6036 0.3879 0.4051; 0.6223 0.3829 0.1473; 0.6576 0.1068 0.8931; 0.5897 0.1527 0.5833; 0.3561 0.8629 0.8732; 0.3883 0.8643 0.6208; 0.3710 0.8711 0.3706; 0.4035 0.8581 0.1170; 0.4239 0.5898 0.8384; 0.3337 0.6092 0.5859; 0.4303 0.5980 0.3270; 0.3124 0.5887 0.0809; 0.3493 0.3540 0.8760; 0.4050 0.3778 0.6232; 0.3576 0.3787 0.3869; 0.3794 0.3497 0.1395; 0.4302 0.0934 0.8160; 0.3306 0.1033 0.5776; 0.4563 0.1195 0.3257; 0.3410 0.0962 0.0664; 0.1035 0.8984 0.8917; 0.1366 0.8954 0.6333; 0.1163 0.9013 0.3827; 0.1636 0.8796 0.1411; 0.1769 0.6595 0.8285; 0.0750 0.6623 0.5832; 0.1781 0.6581 0.3372; 0.0649 0.6587 0.0767; 0.1016 0.3867 0.8737; 0.1475 0.3965 0.6203; 0.1090 0.3878 0.3730; 0.1302 0.3880 0.1253; 0.1706 0.1525 0.8305; 0.0754 0.1544 0.5806; 0.1862 0.1589 0.3250; 0.0707 0.1366 0.0870"}}, "notes_on_the_results": {"doubts": ["In every method the polar cell lies 31 to 33% of the way from the pure phase to the tetragonal phase, so its piezoelectric constants can be far from an undistorted one's.", "In every method the tetragonal cell has distorted with the cell's own period, and only 62 to 67% of the Hf and Zr that could have eight bonds keep them. That can halve its permittivity."]}, "run_times": ["one phase's search with PET-MAD, and its r²SCAN+rVV10 relaxations in our DFT code, 6 runs (94 atoms): 1,263 to 4,601 s each on 8 vCPUs (AMD EPYC, Intel Xeon).", "r²SCAN+rVV10 relaxations and responses to fields and strains, for 3 phases, in our DFT code (94 atoms): 4,375 s on 16 vCPUs (AMD EPYC 9755).", "the phases relaxed again in r²SCAN, in our DFT code, with steps from PET-MAD (94 atoms): 265 s on 8 vCPUs (AMD EPYC 9755).", "r²SCAN relaxations and responses to fields and strains, for 3 phases, in our DFT code (94 atoms): 3,705 s on 16 vCPUs (Intel Xeon).", "the phases relaxed again in PBEsol, in our DFT code, with steps from PET-MAD (94 atoms): 247 s on 8 vCPUs (Intel Xeon).", "PBEsol relaxations and responses to fields and strains, for 3 phases, in our DFT code (94 atoms): 2,874 s on 16 vCPUs (Intel Xeon).", "the phases relaxed again in LDA, in our DFT code, with steps from PET-MAD (94 atoms): 105 s on 8 vCPUs (AMD EPYC).", "LDA relaxations and responses to fields and strains, for 3 phases, in our DFT code (94 atoms): 871 s on 16 vCPUs (AMD EPYC).", "HSE06 relaxations and responses to fields and strains, for 3 phases, in our DFT code (94 atoms): 356 s on one H100."]}